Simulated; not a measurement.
{"formula": "Gd2H2I3Br", "space_group": "P3m1", "property": "relaxed structure and formation energy", "method": {"name": "r²SCAN+rVV10", "program": "our DFT code", "known_error": "On layered crystals in our tests, it missed measured formation enthalpies by 0.08 eV per atom and volumes by 1.9% on average. Its competing phases and elements may have used any of our builds. Put on one zero, their energies agreed within 0.13 meV per atom in nine of ten, but about one magnetic run in fifty ended in another state."}, "notes": ["A learned potential took the relaxation's first steps, and DFT finished it. No distortion of lower symmetry was looked for, except any that an order of spins or orbitals brings, so the crystal may be unstable against one.", "The values with spin–orbit coupling rest on a further run, with no atom moved and the spins started along c. All the others leave it out. In our tests on six compounds, our DFT code and VASP differed by 0.01 eV per atom on average in the coupling's effect on the formation energy.", "The hull is built from a list of measured and predicted phases of these elements, in the same method. Most of those were relaxed by a learned potential and then loosely by DFT, which in a few left the potential's cell as it was.", "The formation energy leaves out zero-point energy, which matters with so much hydrogen.", "A label such as Gd1 counts that element's sites, in the structure's order.", "Our list of phases has no other structure of this formula, so none was compared.", "Its gap is called direct or indirect in the zone of the magnetic cell, which is twice as large as the crystal's primitive cell and folds its bands.", "The gap of a halide in r²SCAN+rVV10 is typically 25 to 35% too narrow, by our tests.", "With spin–orbit coupling a gap in r²SCAN+rVV10 is usually too narrow, so it needn't be nearer the real one than the gap without.", "r²SCAN+rVV10 can choose the wrong magnetic order, or give one to a crystal that really has none."], "structure": {"cell": {"a": 3.984, "c": 15.077}, "sites": [["Gd", "1a", 0, 0, 0], ["Gd", "1a", 0, 0, 0.4845], ["H", "1b", "1/3", "2/3", 0.4866], ["H", "1c", "2/3", "1/3", 0.9998], ["I", "1b", "1/3", "2/3", 0.1414], ["I", "1b", "1/3", "2/3", 0.8583], ["I", "1c", "2/3", "1/3", 0.6266], ["Br", "1c", "2/3", "1/3", 0.3606]], "relaxed_in": "r²SCAN+rVV10", "before_relaxation": {"source": "a calculated one from the Open Quantum Materials Database", "space_group": "P3m1", "cell": {"a": 3.995, "c": 15.665}, "sites": [["Gd", "1a", 0, 0, 0], ["Gd", "1a", 0, 0, 0.4942], ["H", "1b", "1/3", "2/3", 0.4977], ["H", "1c", "2/3", "1/3", 0.9996], ["I", "1b", "1/3", "2/3", 0.1366], ["I", "1b", "1/3", "2/3", 0.8633], ["I", "1c", "2/3", "1/3", 0.6311], ["Br", "1c", "2/3", "1/3", 0.3742]]}}, "values": {"formation_energy_eV_per_atom": -1.471, "energy_above_hull_meV_per_atom": 4, "cohesive_energy_eV_per_atom": 3.86, "band_gap_eV": 2.71, "gap_is_direct": false, "least_direct_gap_eV": 2.74, "density_g_per_cm3": 6.23, "volume_Å3_per_atom": 25.91, "magnetic_order": "antiferromagnetic", "kind_of_order_is_decided_in_this_method": true, "net_moment_μB_per_formula_unit": 0.0, "formation_energy_with_spin_orbit_eV_per_atom": -1.461, "band_gap_with_spin_orbit_eV": 2.37, "dimensions_of_bonding": 2, "is_polar": true, "nearest_neighbours_Å": {"Gd–H": 2.3, "Gd–Br": 2.96, "H–I": 3.12, "Gd–I": 3.14}, "neighbours": {"Gd1": "3 H at 2.30 Å and 6 I at 3.14 Å [GdH₃I₆ tricapped trigonal prism]", "Gd2": "3 H at 2.30 Å, 3 Br at 2.96 Å and 3 I at 3.14 Å", "H1 and H2": "3 Gd at 2.30 Å", "I1 and I2": "3 Gd at 3.14 Å", "I3": "3 H at 3.12 Å and 3 Gd at 3.14 Å", "Br": "3 Gd at 2.96 Å"}, "shortest_distances_of_other_pairs_Å": {"Gd–Gd": 3.98}, "lowest_mixture_of_other_formulas": [{"formula": "GdHI2", "space_group": "P6_3/mmc", "share_of_atoms": 0.75, "formation_energy_eV_per_atom": -1.388, "structure_is_from": "OQMD"}, {"formula": "GdHBr2", "space_group": "P6_3/mmc", "share_of_atoms": 0.25, "formation_energy_eV_per_atom": -1.738, "structure_is_by_analogy": true}], "energy_above_that_mixture_meV_per_atom": 4}, "notes_on_the_results": {"notes": ["Through its 3 H and 6 I, Gd1 shares faces with 6 Gd. Through its 3 H, 3 I and 3 Br, Gd2 shares faces with 6 Gd.", "The strongest bonds, judged by their lengths, form layers, and the shortest contact between those is I–Br at 4.03 Å.", "The formation energy is relative to ferromagnetic hcp Gd, H₂ molecules, solid I₂ and solid Br₂."]}, "run_times": {"relaxation_and_ground_state": ["The learned potential PET-OMat, first guess at the structure, which DFT may not use (8 atoms): 7 s on 4 vCPUs (AMD EPYC).", "Our DFT code, r²SCAN+rVV10 single point, 10 runs (spin-polarised): from 8 s (8 atoms, 36 k-points, light settings) to 18 s (16 atoms, 18 k-points, light settings) on 4 vCPUs, summing to 2.3 min.", "Our DFT code, r²SCAN+rVV10 single point, 4 runs (spin-polarised, light settings): from 5 s (16 atoms, 36 k-points) to 24 s (32 atoms, 24 k-points) on 16 vCPUs, summing to 53 s.", "Our DFT code, r²SCAN+rVV10 relaxation, 6 runs (spin-polarised): from 11 s (8 atoms, 72 k-points, 7 steps) to 72 s (32 atoms, 72 k-points, 2 steps) on 16 vCPUs, summing to 3.1 min.", "Our DFT code, r²SCAN+rVV10 single point with band energies, 5 runs (16 atoms, spin-polarised): from 12 s (16 k-points, bands at 14 k-points) to 66 s (144 k-points, bands at 46 k-points) on 16 vCPUs, summing to 3.3 min.", "Our DFT code, r²SCAN+rVV10+SOC single point with band energies, 2 runs (16 atoms, 16 k-points): 18 s (bands at 14 k-points) and 36 s (with a search for the band edges over many further k-points) on 16 vCPUs.", "Together these used 2.3 vCPU-hours."]}}